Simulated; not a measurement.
{"formula": "PrPdSn", "space_group": "Pnma", "property": "orbital make-up of the electronic states", "method": {"name": "r²SCAN, with Löwdin's projections of the states", "program": "our DFT code", "known_error": "In our tests on 61 crystals, our DFT code and VASP agreed within 0.05 eV on a centre and 1 point on a share nine times in ten, but another choice of orbitals often changes a share by 10 to 60% of itself, and typically moves a centre by 0.1 eV, or by 0.3 for an early metal's d and 0.7 for a metal's p."}, "notes": ["Our DFT code projects the states on free atoms' orbitals, made orthogonal by Löwdin's method, and our own script averages over energy, so counts and shares are approximate.", "A shell's centre is the mean energy of the middle 80% of its filled states, over all its element's atoms, and its marks are the means around their 10% and 90% points. Its count includes its share of the bonds, so a formally empty shell has one too.", "Energies are from the Fermi level, and states are counted down to −12 eV, or −17 for Pr 5d, Sn 5s and Sn 5p. A shell may have gaps between its marks, so its centre is a mean and needn't be a level. Weight in a distant band can pull a mark far out, and the centre too.", "Densities of states are of both spins, and are converged to about 5%, except beside narrow peaks and in dips. Those at the Fermi level are averaged over about 0.1 eV, so beside a steep edge they take in its tail.", "The rest of the states lies in shells that aren't named, such as most elements' outer s, or in no orbital, as between the atoms. Most metals' empty p shells aren't projected on, so their neighbours' counts and shares take in part of that weight.", "The d shell of Pr is wide enough to take in part of the neighbours' states, so its weight in the filled states and at the Fermi level can be too high.", "These states are calculated without spin–orbit coupling, which would split Sn 5p.", "The remaining notes are on the crystal's structure and ground state.", "Pr is calculated as trivalent, with its 4f electrons held in the core, so their moment and levels are left out. Its PAW file is pslibrary's, regenerated with an added f projector that was set by agreement with VASP.", "The ground state's values with spin–orbit coupling are our DFT code's without it, plus the changes that VASP finds in r²SCAN, since our DFT code can't add it with our PAW files that hold 4f electrons in the core."], "structure": {"cell": {"a": 7.588, "b": 4.726, "c": 7.999}, "sites": [["Pr", "4c", -0.0124, 0.25, 0.2019], ["Pd", "4c", 0.1971, 0.25, 0.5836], ["Sn", "4c", 0.3115, 0.25, 0.9119]], "relaxed_in": "r²SCAN", "starting_structure": "a measured one from the Crystallography Open Database"}, "values": {"filled_shells": {"Pr 5d": {"electrons_per_atom": 2.1, "centre_eV": -2.09, "lower_mark_eV": -6.0, "upper_mark_eV": -0.3}, "Pd 4d": {"electrons_per_atom": 9.3, "centre_eV": -3.07, "lower_mark_eV": -3.9, "upper_mark_eV": -1.9}, "Sn 5s": {"electrons_per_atom": 1.4, "centre_eV": -7.51, "lower_mark_eV": -8.3, "upper_mark_eV": -3.6}, "Sn 5p": {"electrons_per_atom": 2.9, "centre_eV": -2.25, "lower_mark_eV": -4.2, "upper_mark_eV": -0.3}}, "states_at_the_fermi_level_per_eV_per_atom": 0.65, "mean_states_per_eV_per_atom_in_ranges_from_the_fermi_level": {"−1.5 to 0 eV": 0.7, "−0.3 to 0 eV": 0.76, "0 to 0.3 eV": 0.48, "0 to 1.5 eV": 0.51}, "shares_at_the_fermi_level_percent": {"Pr 5d": 40, "Sn 5p": 36, "Pd 4d": 16, "Sn 5s": 2, "the rest": 6}, "states_at_the_fermi_level_per_eV_per_atom_of_its_element": {"Pr 5d": 0.78, "Pd 4d": 0.32, "Sn 5s": 0.034, "Sn 5p": 0.69}}, "ground_state": {"method": "r²SCAN", "program": "our DFT code", "energy_above_hull_meV_per_atom": 0, "magnetic_order_without_4f_moments": "none"}, "notes_on_the_results": {"notes": ["Within 1.5 eV of the Fermi level the density of states, per eV and atom and averaged over about 0.1 eV, is highest (0.90) at −1.10 eV. It stays above half of that from −1.48 to +0.18 eV. Within 1.5 eV of the Fermi level it is lowest (0.31) at +0.55 eV."]}, "run_times": {"this_property": ["Our DFT code, r²SCAN single point with density of states (12 atoms, 200 k-points, 1,134-point k-mesh for the density of states): 50 s on 16 vCPUs (AMD EPYC)."]}}